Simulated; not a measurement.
{"property": "XPS core-level shifts at a defect", "host": "monoclinic ZrO₂", "formula": "ZrO2", "space_group": "P2_1/c", "defect": "Cl on a site of O next to Hf on a site of Zr", "symbol": "Cl_O–Hf_Zr(+1)", "charge": 1, "series": ["Core-level shifts of Cl in monoclinic ZrO₂", "Core-level shifts of Hf in monoclinic ZrO₂", "Core-level shifts of the host's atoms around a guest on a site of O next to Hf on a site of Zr in monoclinic ZrO₂"], "method": "Every value is calculated by DFT, and not measured, in the plane-wave PAW program VASP 6.6.1. The cell has 144 sites, on a lattice from r²SCAN in our DFT code, with one mean-value k-point, a cutoff of 410 eV and the PAW files Cl_GW, Hf_sv_GW, O and Zr_sv. The start is the lowest state of this charge in an earlier search of many sites, shapes and spins, in r²SCAN and HSE06. Its relaxation is in the meta-GGA r²SCAN, as a closed shell. That state's bonds, charges and core levels are used to choose at most three atoms, within 5.5 Å of the defect. On that structure, r²SCAN, the screened hybrid HSE06 and the GGA PBEsol give each one's binding energy as the difference of two total energies (ΔSCF), without and with a whole core hole. Its electron leaves the cell, the valence electrons relax, and the atoms and the other core electrons are held. The hole has no spin, and there is no spin–orbit coupling. Such an energy holds a constant of the PAW file, so only its shift is given, from a reference in the same supercell. Our own code aligns each cell with the perfect one by its far atoms' core levels, and takes out the potential of a charged defect's images, as Kumagai and Oba's point charges (Phys. Rev. B 89, 195205) in the crystal's calculated static permittivity. Bader charges are from critic2, with the smooth valence density summed in the whole density's basins, so they can differ from all-electron ones. The warm-ups start from neutral atoms' density, which in a charged cell draws a harmless warning from VASP's mixer (BRMIX).", "definitions": "A positive shift is to a higher binding energy. It's that between two peaks of one sample, with one Fermi level, in the limit of few defects. A defect that moves the Fermi level also moves all the peaks together, which isn't counted. A charged defect's own potential is counted, with no screening by free carriers or by a nearby defect of the other sign. The initial-state part is from the Kohn–Sham core level in the ground state, and the screening part is the rest, which is negative where the electrons screen the hole better than at the reference. The final state is the one that an SCF with a closed shell reached, and there are no satellites, widths or intensities. Few atoms lie beside a dilute defect, so a shift doesn't show that its peak could be seen. A small v is a vacancy.", "lab_check": "This method missed its lab check, whose mark was a mean miss of 25%. On 36 shifts of a host's atom with one or two known bonds changed, r²SCAN's mean miss was 0.63 eV, or 56% of the measured shifts' mean size (59% in HSE06 and 52% in PBEsol). Of the 34 that were measured at 0.3 eV or more, it gave 33 the right sign and 1 almost no shift, but it gave the smaller shift of Si–H in silicon the wrong sign. All are lines of O, C, Si, Ge or As, so no metal's line was checked, and none was measured at a lone defect in a bulk crystal. They are of the same bond at a surface, at an interface or in a film, where its strain, screening and charge differ. Our shift was too large in 13 of the 14 where our defect was charged (mostly O–H), and too small in 15 of the 22 where it was neutral. On 6 shifts between two forms of a guest, mostly in heavily doped or implanted samples, r²SCAN's mean miss was 2.55 eV (89%), with every sign right. Most of that miss is from two shifts in SiO₂ between forms of opposite charge, which it made about 2.5 times too large.", "known_error": "In our tests in r²SCAN, a cell about twice as large moved 35 shifts at 16 charged defects by a mean 0.02 eV (1.5% of their mean size) and at most 0.08, and 12 shifts at 6 neutral ones by a mean 0.04 eV (6%) and at most 0.15, at a deep defect in silicon. A cutoff of 600 eV with harder PAW files for the light elements moved 20 shifts by a mean 0.01 eV (0.7%). Like atoms' core levels in the perfect cells differ by up to 0.04 eV, and mostly by under 0.01, so a shift of under 0.1 eV means little. Searching 61 defects again, with three times the random moves, found a lower state at 7 of their 183 stable charges (4%).", "notes": ["A list of an atom's neighbours stops at twelve or fourteen, and may skip mere contacts, so more atoms can lie within its range of lengths.", "In our tests on a few gas molecules, this PAW file for Hf, with its frozen core, made Hf 4f shifts from the HfO₂ molecule's line about 0.3 eV (19%) larger than all-electron ΔSCF's in PySCF."], "lines": [{"line": "Cl 2p", "atom": "Cl1", "which": "the defect's own Cl", "neighbours_in_r²SCAN": "1 Hf at 2.42 Å, 4 Zr at 2.43 to 3.30 Å and 9 O at 2.65 to 3.07 Å", "Bader_charge_in_r²SCAN_e": -0.68, "against": "the line of Cl_O(+1) in the same crystal", "shift_eV": {"r²SCAN": 0.04, "HSE06": 0.03, "PBEsol": 0.04}, "agreement_between_methods": "The three methods agree that it's within 0.1 eV of zero. They span 0.01 eV.", "parts_in_r²SCAN_eV": {"initial_state": 0.02, "screening": 0.02}, "alignment_and_images_included_in_r²SCAN_eV": -0.01, "reference_sites_in_r²SCAN": [{"neighbours": "5 Zr at 2.43 to 3.29 Å and 9 O at 2.64 to 3.04 Å", "Bader_charge_e": -0.68}]}, {"line": "Hf 4f", "atom": "Hf2", "which": "the defect's own Hf", "neighbours_in_r²SCAN": "6 O at 2.03 to 2.32 Å and 1 Cl at 2.42 Å", "Bader_charge_in_r²SCAN_e": 2.59, "against": "the line of Hf_Zr(0) in the same crystal", "shift_eV": {"r²SCAN": 0.25, "HSE06": 0.27, "PBEsol": 0.23}, "agreement_between_methods": "The three methods agree on the sign. They span 0.04 eV, or 16% of their mean size.", "parts_in_r²SCAN_eV": {"initial_state": 0.3, "screening": -0.05}, "alignment_and_images_included_in_r²SCAN_eV": 0.22, "reference_sites_in_r²SCAN": [{"neighbours": "7 O at 2.04 to 2.25 Å", "Bader_charge_e": 2.65}]}, {"line": "O 1s", "atom": "O4", "which": "the O whose bonds the defect changes most, or one of several such, which is on or near a site of its own, 2.0 Å from the nearest part of the defect", "neighbours_in_r²SCAN": "1 Hf at 2.03 Å and 3 Zr at 2.16 to 2.29 Å", "Bader_charge_in_r²SCAN_e": -1.33, "against": "the line of O on the same kind of site in the perfect crystal", "shift_eV": {"r²SCAN": 0.61, "HSE06": 0.62, "PBEsol": 0.59}, "shift_from_the_mean_line_of_all_its_sites_eV": {"r²SCAN": 0.83, "HSE06": 0.87, "PBEsol": 0.81}, "agreement_between_methods": "The three methods agree on the sign. They span 0.03 eV, or 5% of their mean size.", "parts_in_r²SCAN_eV": {"initial_state": 0.5, "screening": 0.11}, "alignment_and_images_included_in_r²SCAN_eV": 0.2, "reference_sites_in_r²SCAN": [{"is_this_atom's": true, "share": 0.5, "neighbours": "4 Zr at 2.15 to 2.27 Å", "Bader_charge_e": -1.36, "shift_from_the_mean_eV": 0.22}, {"share": 0.5, "neighbours": "3 Zr at 2.05 to 2.16 Å", "Bader_charge_e": -1.3, "shift_from_the_mean_eV": -0.22}]}], "structure_in_r²SCAN": {"shape": "One Cl lies 0.65 Å from a 3-fold site of O, with 1 Hf at 2.42 Å, 2 Zr at 2.43 to 2.62 Å and 9 O at 2.65 to 3.07 Å. One Hf lies 0.33 Å from a 7-fold site of Zr, with 6 O at 2.03 to 2.32 Å and 1 Cl at 2.42 Å. Those two atoms are 2.42 Å apart. The site of O that holds Cl is of kind 2 of 2, which has 3 Zr at 2.05 to 2.16 Å in the perfect crystal.", "largest_force_eV_per_Å": 0.02, "triplet_above_the_closed_shell_at_this_structure_and_k_point_eV": 4.21, "nearest_and_most_shifted_atoms": {"columns": "atom, x, y and z (Å from the defect's middle), Bader charge (e), and initial-state shift (eV; Cl 2p, Hf 4f, O 1s and Zr 3d) from its own site in the perfect crystal, or for one of the defect's own atoms from its reference", "rows": ["Cl1 -0.585 -1.048 0.153 -0.68 +0.02", "Hf2 0.585 1.048 -0.153 +2.59 +0.30", "O3 -1.280 1.833 -0.298 -1.30 +0.28", "O4 1.555 2.429 -1.289 -1.33 +0.50", "O5 1.115 2.349 1.341 -1.35 +0.30", "O6 2.029 -0.274 -1.040 -1.35 +0.11", "O7 -0.196 0.363 -2.134 -1.30 +0.02", "O8 1.469 -0.202 1.592 -1.36 +0.20", "Zr9 -2.825 -1.962 0.380 +2.59 +0.22", "Zr10 -0.006 -1.448 2.676 +2.63 +0.40", "O11 -1.508 -3.500 -0.247 -1.29 +0.10", "O12 -1.811 -2.448 2.273 -1.31 +0.21", "O13 1.061 -2.967 1.412 -1.35 +0.17", "O14 -3.201 -0.388 -1.030 -1.35 +0.21", "O15 1.478 -2.841 -1.235 -1.36 +0.11", "Zr16 0.831 -1.344 -2.666 +2.66 +0.20", "Zr17 0.357 -4.435 -0.019 +2.66 +0.26", "O18 -3.770 -2.919 -1.252 -1.35 +0.32", "O19 -4.220 -3.028 1.421 -1.34 +0.39", "O20 0.624 -2.883 4.026 -1.34 +0.32"]}, "references": {"Cl_O(+1)": "One Cl lies 0.68 Å from a 3-fold site of O, with 3 Zr at 2.43 to 2.63 Å and 9 O at 2.64 to 3.04 Å. The site of O that holds Cl is of kind 2 of 2, which has 3 Zr at 2.05 to 2.16 Å in the perfect crystal.", "Hf_Zr(0)": "One Hf lies on a 7-fold site of Zr, with 7 O at 2.04 to 2.25 Å."}, "primitive_cell_Å": ["5.1534 0.0000 -0.0098", "0.0000 5.2249 0.0000", "-0.8617 0.0000 5.2606"], "supercell_matrix": [[-1, -2, -1], [1, -2, 1], [-2, 1, 1]], "nearest_image_Å": 12.5}, "run_times": ["r²SCAN relaxation in VASP, with core levels and a triplet's single point, 3 runs (144 atoms): 529 to 3,279 s each on 16 vCPUs (AMD EPYC, Intel Xeon).", "r²SCAN relaxation of the perfect cell in VASP, with core levels and Bader charges (144 atoms): 405 s on 16 vCPUs (AMD EPYC).", "r²SCAN single point in VASP, and its Bader charges in critic2, 4 runs (144 atoms): 200 to 341 s each on 16 vCPUs (AMD EPYC, Intel Xeon).", "r²SCAN single points without a core hole and with each, in VASP, from a semilocal warm-up, 4 runs (144 atoms): 319 to 893 s each on 16 vCPUs (AMD EPYC, Intel Xeon).", "HSE06 single point without a core hole, in VASP, from a semilocal warm-up, 4 runs (144 atoms): 642 to 1,439 s each on 16 vCPUs (AMD EPYC, Intel Xeon).", "HSE06 single point with a core hole, in VASP, from a semilocal warm-up, 7 runs (144 atoms): 1,145 to 1,563 s each on 16 vCPUs (AMD EPYC, Intel Xeon).", "PBEsol single points without a core hole and with each, in VASP, from a semilocal warm-up, 4 runs (144 atoms): 167 to 864 s each on 16 vCPUs (AMD EPYC, Intel Xeon).", "PBEsol single point without a core hole, in VASP, from a semilocal warm-up (144 atoms): 140 s on 16 vCPUs (AMD EPYC)."]}